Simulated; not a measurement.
{"formula": "NiCu3", "space_group": "Cmmm", "property": "Raman spectrum", "method": {"name": "harmonic modes at Γ, from force constants by perturbation theory in r²SCAN", "program": "The DFT code, with our own scripts for the modes and their symmetries", "known_error": "In our tests on 8 metals, half of 23 measured Raman lines were met within 2.1%, but three were 13 to 15% off."}, "notes": ["The k-points can move a metal's low modes far: in our tests a denser mesh raised one by half in one metal, and made a large imaginary one real in another."], "values": {"lines_allowed_by_symmetry": 0, "strongest_line_cm-1": null, "strongest_line_percent_of_area": null, "strongest_line_efficiency_1e-9_per_cm_per_sr": 0, "total_efficiency_1e-9_per_cm_per_sr": 0, "lines": [], "optical_modes_by_where_symmetry_allows_them": {"infrared": "2B1u + 3B2u + 3B3u", "neither Raman nor infrared": "Au"}}, "structure": {"cell": {"a": 5.038, "b": 7.007, "c": 2.521}, "sites": [["Ni", "2a", 0, 0, 0], ["Cu", "2b", 0.5, 0, 0], ["Cu", "4f", 0.25, 0.25, 0.5]], "relaxed_in": "r²SCAN", "starting_structure": "a calculated one from the Alexandria database"}, "ground_state": {"method": "r²SCAN", "program": "dft", "energy_above_hull_meV_per_atom": 24, "magnetic_order": "none"}, "notes_on_the_results": {"notes": ["There is no first-order Raman line. Weaker scattering by pairs of phonons isn't calculated.", "A separate calculation of its harmonic spectrum, by frozen waves, found no imaginary mode at its own wavevectors."]}, "run_times": {"this_property": ["r²SCAN DFPT Γ-point phonons with their ground state (4 atoms, 4,394 k-points): 7.3 min on 16 vCPUs (AMD EPYC)."]}}